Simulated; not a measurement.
{"formula": "Mg3HfZr", "space_group": "P6_3mc", "property": "electric field gradients and quadrupole couplings", "method": {"name": "r²SCAN", "program": "dft", "known_error": "In our tests on 74 crystals, 83 quadrupole couplings of various elements lay typically 10% from the measured ones, and within 25% four times in five, though small ones can be far off."}, "notes": ["The gradients are for atoms at rest. Vzz is the tensor's principal value of largest size. A coupling is the size of eQVzz/h, for the isotope's tabulated quadrupole moment Q (Stone, IAEA, INDC(NDS)-0833, 2021). A site's number counts its element's sites in the structure's order.", "Spin–orbit coupling is left out, which can move the gradients at and beside Hf. In our tests it moved some heavy elements' by next to nothing, and Bi's in Bi₂Se₃ by over half."], "caution": "Some of these results are doubtful; see the notes after them.", "structure": {"cell": {"a": 3.072, "c": 27.074}, "sites": [["Mg", "2a", 0, 0, 0], ["Mg", "2b", "1/3", "2/3", 0.0987], ["Mg", "2b", "1/3", "2/3", 0.8012], ["Hf", "2b", "1/3", "2/3", 0.4011], ["Zr", "2a", 0, 0, 0.1991]], "relaxed_in": "r²SCAN", "starting_structure": "a calculated one from the Alexandria database"}, "values": {"sites": {"Mg1": {"Vzz_1e21_V_per_m2": -1.03, "asymmetry": 0.0, "Vzz_axis": "along c", "isotope": "25Mg", "quadrupole_coupling_size_MHz": 4.97, "highest_NQR_line_MHz": 1.49}, "Mg2": {"Vzz_1e21_V_per_m2": -0.9, "asymmetry": 0.0, "Vzz_axis": "along c", "isotope": "25Mg", "quadrupole_coupling_size_MHz": 4.35, "highest_NQR_line_MHz": 1.3}, "Mg3": {"Vzz_1e21_V_per_m2": -1.66, "asymmetry": 0.0, "Vzz_axis": "along c", "isotope": "25Mg", "quadrupole_coupling_size_MHz": 7.98, "highest_NQR_line_MHz": 2.4}, "Hf": {"Vzz_1e21_V_per_m2": 8.34, "asymmetry": 0.0, "isotope": "177Hf", "quadrupole_coupling_size_MHz": 679, "highest_NQR_line_MHz": 146}, "Zr": {"Vzz_1e21_V_per_m2": -0.8, "asymmetry": 0.0, "isotope": "91Zr", "quadrupole_coupling_size_MHz": 3.41, "highest_NQR_line_MHz": 1.02}}}, "ground_state": {"method": "r²SCAN", "program": "dft", "energy_above_hull_meV_per_atom": 107, "magnetic_order": "none"}, "notes_on_the_results": {"notes": ["At Hf and Zr, a coarser mesh of k-points may change the gradient by up to a quarter, or by 0.04 × 10²¹ V/m² where it is small."]}, "run_times": {"this_property": ["r²SCAN single point with electric field gradients, 2 runs (10 atoms): 7 s (1,323 k-points) and 16 s (2,187 k-points) on 16 vCPUs (AMD EPYC)."]}}